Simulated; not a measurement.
{"formula": "SrAg3Mn4O12", "space_group": "Im-3", "property": "band gap", "method": {"name": "HSE06, without phonons or spin–orbit coupling", "program": "dft", "known_error": "In our tests HSE06 and r²SCAN disagreed on which magnets are half-metals, as on Co₂MnSi and Co₂FeSi, and we have no test of one spin's gap against measurement."}, "notes": ["HSE06 exaggerates a metal's splitting of the spins, and can make a half-metal of one that really has no such gap, or no moments.", "The calculation keeps the crystal's symmetry, so it could miss a gap that needs orbitals or charges to order, or atoms to pair.", "The remaining notes are on the crystal's structure and ground state.", "r²SCAN+U can choose the wrong magnetic order, or give one to a crystal that really has none."], "caution": "The crystal's structure or ground state is in some doubt; see the notes after the results.", "structure": {"cell": {"a": 7.521}, "sites": [["Ag", "6b", 0, 0.5, 0.5], ["Sr", "2a", 0, 0, 0], ["Mn", "8c", 0.25, 0.25, 0.25], ["O", "24g", 0, 0.1845, 0.3005]], "relaxed_in": "r²SCAN+U (U = 1.7 eV on Mn)", "starting_structure": "a calculated one from the Open Quantum Materials Database"}, "values": {"band_gap_eV": 0.0, "gap_of_one_spin_eV": 2.2, "sizes_of_the_largest_moments_within_atomic_spheres_μB": {"Mn": 3.31, "Ag": 0.14}}, "ground_state": {"method": "r²SCAN+U", "program": "dft", "energy_above_hull_meV_per_atom": 39, "band_gap_eV": 0.0, "magnetic_order": "ferromagnetic", "kind_of_order_is_decided_in_this_method": false}, "notes_on_the_results": {"notes": ["It is a half-metal in HSE06: the minority spin has a gap of 2.20 eV, with the Fermi level about 1.9 eV above the gap's lower edge.", "In r²SCAN+U it isn't a half-metal.", "The remaining notes are on the crystal's structure and ground state.", "The magnetic order is undecided, since the lowest states are too close to rank with confidence.", "The crystal comes out as a metal with its U, which suits insulators: a U favours moments, and an order of charges or orbitals that would open a gap can be missed."]}, "run_times": {"this_property": ["HSE06 single point with band energies, 2 runs (20 atoms, 4×4×4 k-mesh, bands at 2 k-points, spin-polarised): 58 to 65 s each on 16 vCPUs (AMD EPYC).", "PBEsol+U single point, 6 runs (20 atoms, 3×3×3 k-mesh, spin-polarised): 9 to 15 s each on 4 vCPUs (AMD EPYC), summing to 73 s.", "PBEsol+U search for the lowest filling of the orbitals (20 atoms, 3×3×3 k-mesh, spin-polarised, light settings): 4.0 min on 4 vCPUs (AMD EPYC).", "Together these used 53 vCPU-minutes."]}}